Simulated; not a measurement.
{"formula": "BaCa6O(PO4)4", "space_group": "R-3m", "property": "phonon spectrum", "method": {"name": "harmonic phonons by finite displacements in r²SCAN", "program": "Our DFT code for the forces and phonopy 4.13 for the interpolation, with our own scripts for the force constants and sums", "known_error": "In our tests of r²SCAN, 11 of 136 crystals with a measured structure had an imaginary mode, and in 7 crystals whose lowest mode was at 20i to 73i cm⁻¹, VASP's lay within 9 cm⁻¹ of it."}, "notes": ["The force constants are from frozen waves at 4 distinct wavevectors, on a superlattice that is at least 14 Å across.", "The LO–TO splitting is from Born charges and ε∞ found by perturbation theory in our DFT code with r²SCAN.", "The optical frequencies at Γ are without the shift of the longitudinal modes.", "The zone's boundary is listed only where a wave doubles the cell.", "The dispersion's lines are in the reciprocal axes of the conventional cell, and run from Γ up to the wave that doubles the primitive cell. A point with * is interpolated, which is least sure for the lowest branches, and can make a real mode imaginary. At ζ = 0 the longitudinal modes have their shift for that direction.", "A negative frequency is an imaginary one.", "Wavevectors q are in the reciprocal axes of the conventional cell.", "The remaining notes are on the crystal's structure and ground state.", "A measured crystal that otherwise matches it is reported with a distortion to a lower symmetry, which the calculated one lacks.", "The gap in r²SCAN is typically 20 to 30% too narrow, by our tests."], "caution": "Some of these results are doubtful; see the notes after them.", "values": {"has_imaginary_modes": true, "most_imaginary_frequency_cm-1": -46, "most_imaginary_at": "q = (0, 1/2, 1)", "highest_frequency_cm-1": 1137, "optical_frequencies_at_gamma_cm-1": [68, 68, 75, 75, 95, 95, 97, 115, 116, 116, 123, 146, 155, 156, 156, 172, 178, 178, 180, 180, 183, 194, 194, 212, 217, 217, 225, 229, 229, 257, 257, 262, 262, 265, 271, 272, 283, 283, 291, 291, 292, 327, 327, 328, 354, 418, 418, 433, 433, 436, 436, 470, 470, 550, 550, 555, 562, 578, 578, 581, 581, 587, 597, 603, 603, 931, 934, 977, 978, 1006, 1011, 1032, 1032, 1033, 1033, 1039, 1073, 1073, 1077, 1077, 1092], "highest_longitudinal_frequency_at_gamma_cm-1": 1137, "frequencies_at_zone_boundary_cm-1": {"q = (0, 1/2, 1)": [-46, 73, 75, 77, 83, 87, 94, 100, 110, 111, 113, 132, 138, 146, 150, 158, 160, 163, 185, 187, 189, 192, 197, 197, 200, 204, 217, 222, 222, 225, 226, 230, 240, 241, 256, 256, 260, 262, 270, 273, 279, 282, 285, 302, 323, 342, 344, 364, 426, 428, 434, 437, 443, 451, 457, 459, 549, 558, 559, 564, 574, 580, 580, 587, 590, 601, 601, 603, 933, 933, 978, 978, 1010, 1011, 1025, 1026, 1037, 1042, 1044, 1071, 1085, 1088, 1093, 1133], "q = (1/2, 0, 1/2)": [49, 69, 73, 86, 88, 91, 92, 105, 115, 122, 128, 129, 136, 143, 149, 151, 156, 166, 168, 174, 174, 188, 190, 198, 203, 204, 213, 215, 221, 225, 236, 239, 239, 241, 246, 248, 260, 262, 271, 276, 283, 286, 291, 301, 330, 337, 347, 378, 424, 425, 432, 436, 447, 450, 452, 459, 549, 555, 561, 564, 571, 578, 582, 590, 590, 603, 603, 603, 932, 933, 978, 979, 1007, 1009, 1024, 1025, 1037, 1041, 1058, 1075, 1081, 1081, 1096, 1130], "q = (0, 0, 3/2)": [50, 50, 63, 63, 76, 76, 76, 76, 92, 116, 122, 122, 122, 123, 132, 155, 157, 157, 165, 173, 173, 182, 182, 184, 195, 195, 208, 213, 213, 235, 235, 243, 250, 250, 262, 262, 272, 272, 283, 283, 291, 295, 295, 327, 328, 328, 342, 379, 416, 416, 435, 435, 444, 444, 463, 463, 550, 550, 562, 564, 579, 579, 581, 581, 595, 600, 602, 602, 934, 934, 977, 978, 1010, 1032, 1032, 1032, 1032, 1038, 1075, 1075, 1076, 1076, 1083, 1103]}, "dispersion_cm-1": {"(ζ, 0, 0)": {"ζ = 0": [0, 0, 0, 68, 68, 75, 83, 95, 96, 97, 115, 116, 116, 123, 146, 155, 156, 156, 172, 178, 178, 180, 183, 194, 194, 211, 212, 217, 217, 225, 229, 229, 257, 257, 262, 264, 265, 271, 272, 283, 291, 291, 292, 306, 327, 328, 354, 385, 418, 418, 433, 434, 436, 436, 470, 473, 550, 555, 560, 562, 578, 578, 581, 587, 597, 600, 603, 603, 931, 934, 977, 978, 1006, 1011, 1032, 1032, 1033, 1039, 1056, 1073, 1073, 1077, 1092, 1137], "ζ = 3/4*": [46, 47, 68, 69, 78, 83, 91, 94, 109, 117, 122, 124, 127, 138, 138, 147, 156, 170, 171, 175, 180, 182, 190, 192, 193, 204, 205, 213, 214, 230, 231, 244, 245, 248, 259, 261, 265, 273, 274, 281, 286, 290, 291, 299, 330, 333, 354, 370, 420, 424, 436, 436, 442, 444, 459, 464, 549, 553, 557, 563, 577, 579, 582, 587, 594, 600, 602, 602, 933, 934, 977, 978, 1009, 1019, 1027, 1032, 1036, 1041, 1051, 1074, 1077, 1080, 1098, 1122], "ζ = 3/2": [-46, 73, 75, 77, 83, 87, 94, 100, 110, 111, 113, 132, 138, 146, 150, 158, 160, 163, 185, 187, 189, 192, 197, 197, 200, 204, 217, 222, 222, 225, 226, 230, 240, 241, 256, 256, 260, 262, 270, 273, 279, 282, 285, 302, 323, 342, 344, 364, 426, 428, 434, 437, 443, 451, 457, 459, 549, 558, 559, 564, 574, 580, 580, 587, 590, 601, 601, 603, 933, 933, 978, 978, 1010, 1011, 1025, 1026, 1037, 1042, 1044, 1071, 1085, 1088, 1093, 1133]}, "(ζ, ζ, 0)": {"ζ = 0": [0, 0, 0, 68, 68, 75, 83, 95, 96, 97, 115, 116, 116, 123, 146, 155, 156, 156, 172, 178, 178, 180, 183, 194, 194, 211, 212, 217, 217, 225, 229, 229, 257, 257, 262, 264, 265, 271, 272, 283, 291, 291, 292, 306, 327, 328, 354, 385, 418, 418, 433, 434, 436, 436, 470, 473, 550, 555, 560, 562, 578, 578, 581, 587, 597, 600, 603, 603, 931, 934, 977, 978, 1006, 1011, 1032, 1032, 1033, 1039, 1056, 1073, 1073, 1077, 1092, 1137], "ζ = 1/3*": [39, 70, 75, 78, 80, 86, 95, 111, 112, 123, 135, 137, 141, 149, 151, 157, 158, 164, 171, 172, 185, 186, 190, 199, 202, 205, 213, 221, 226, 228, 233, 236, 236, 242, 243, 251, 261, 261, 266, 273, 278, 283, 290, 292, 324, 344, 359, 365, 426, 430, 433, 433, 451, 451, 451, 454, 546, 557, 560, 568, 571, 575, 579, 590, 590, 599, 605, 606, 932, 932, 978, 978, 1008, 1009, 1021, 1032, 1032, 1042, 1049, 1084, 1084, 1087, 1088, 1129], "ζ = 1/2": [-46, 73, 75, 77, 83, 87, 94, 100, 110, 111, 113, 132, 138, 146, 150, 158, 160, 163, 185, 187, 189, 192, 197, 197, 200, 204, 217, 222, 222, 225, 226, 230, 240, 241, 256, 256, 260, 262, 270, 273, 279, 282, 285, 302, 323, 342, 344, 364, 426, 428, 434, 437, 443, 451, 457, 459, 549, 558, 559, 564, 574, 580, 580, 587, 590, 601, 601, 603, 933, 933, 978, 978, 1010, 1011, 1025, 1026, 1037, 1042, 1044, 1071, 1085, 1088, 1093, 1133]}, "(0, 0, ζ)": {"ζ = 0": [0, 0, 0, 68, 68, 75, 75, 95, 95, 106, 115, 116, 116, 123, 146, 155, 156, 156, 178, 178, 180, 180, 183, 194, 194, 198, 212, 217, 217, 229, 229, 257, 257, 262, 262, 265, 271, 272, 283, 283, 288, 291, 291, 306, 327, 327, 328, 394, 418, 418, 433, 433, 436, 436, 470, 470, 550, 550, 560, 562, 578, 578, 581, 581, 597, 599, 603, 603, 934, 934, 977, 978, 1011, 1032, 1032, 1033, 1033, 1039, 1073, 1073, 1077, 1077, 1082, 1103], "ζ = 3/4*": [36, 36, 56, 56, 64, 80, 80, 88, 88, 106, 116, 122, 122, 122, 145, 154, 154, 155, 177, 177, 180, 181, 181, 184, 195, 195, 212, 212, 216, 235, 235, 250, 252, 252, 263, 263, 272, 272, 283, 283, 291, 293, 293, 316, 328, 328, 336, 387, 417, 417, 435, 435, 438, 438, 467, 467, 550, 550, 561, 563, 579, 579, 581, 581, 596, 600, 602, 602, 934, 934, 977, 978, 1011, 1032, 1032, 1033, 1033, 1039, 1074, 1074, 1077, 1077, 1083, 1103], "ζ = 3/2": [50, 50, 63, 63, 76, 76, 76, 76, 92, 116, 122, 122, 122, 123, 132, 155, 157, 157, 165, 173, 173, 182, 182, 184, 195, 195, 208, 213, 213, 235, 235, 243, 250, 250, 262, 262, 272, 272, 283, 283, 291, 295, 295, 327, 328, 328, 342, 379, 416, 416, 435, 435, 444, 444, 463, 463, 550, 550, 562, 564, 579, 579, 581, 581, 595, 600, 602, 602, 934, 934, 977, 978, 1010, 1032, 1032, 1032, 1032, 1038, 1075, 1075, 1076, 1076, 1083, 1103]}}, "density_of_states": {"bin_width_cm-1": 100, "percent_of_modes": [9, 20, 22, 5, 10, 11, 3, 0, 0, 5, 13, 1], "percent_imaginary": 0.2}, "mean_frequency_cm-1": null, "zero_point_energy_meV_per_atom": null, "vibrational_entropy_J_per_K_mol_atoms": null, "isochoric_heat_capacity_J_per_K_mol_atoms": null}, "structure": {"cell": {"a": 7.095, "c": 25.053}, "sites": [["Ba", "3a", 0, 0, 0], ["Ca", "18h", 0.1553, 0.8447, 0.4361], ["P", "6c", 0, 0, 0.1334], ["P", "6c", 0, 0, 0.317], ["O", "3b", 0, 0, 0.5], ["O", "6c", 0, 0, 0.1951], ["O", "6c", 0, 0, 0.3792], ["O", "18h", 0.1173, 0.8827, 0.7048], ["O", "18h", 0.1187, 0.8813, 0.1146]], "relaxed_in": "r²SCAN", "starting_structure": "a calculated one from the Open Quantum Materials Database"}, "ground_state": {"method": "r²SCAN", "program": "our DFT code", "energy_above_hull_meV_per_atom": 0, "magnetic_order": "none"}, "notes_on_the_results": {"notes": ["There are imaginary modes at 1 of the 4 wavevectors that were calculated. The lowest calculated mode is 46i cm⁻¹ at q = (0, 1/2, 1). It has 73% of its kinetic energy on O and 25% on Ca. O moves furthest. So the crystal would distort at 0 K, unless zero-point motion prevents it. Heat can make such a structure stable, which harmonic phonons can't show.", "The sums over the modes don't count as values, since they need every mode to be real. With every imaginary mode, which is 0.2% of all, taken as a real one of the same size, the sums over the zone give a mean frequency of 433 cm⁻¹, a zero-point energy of 80.6 meV per atom, and at 298 K an entropy of 19.3 and a heat capacity of 17.5 J/(K·mol of atoms). The lowest gap in the spectrum runs from 394 to 416 cm⁻¹."]}, "run_times": {"this_property": ["Our DFT code, r²SCAN single point (28 atoms, 32 k-points): 12 s on 4 vCPUs (AMD EPYC).", "Our DFT code, r²SCAN single point, 87 runs: from 8 s (28 atoms, 32 k-points) to 21 s (56 atoms, 16 k-points) on 16 vCPUs, summing to 21 min.", "Our DFT code, r²SCAN DFPT permittivity and Born charges with their ground state (28 atoms, 25 k-points, further k-points of its own for the field's response): 13 s on 16 vCPUs (AMD EPYC).", "phonopy, phonon spectrum and thermal properties from given force constants (28 atoms): 9 s on 4 vCPUs (AMD EPYC).", "phonopy, phonon density of states from given force constants (28 atoms): 8 s on 4 vCPUs (Intel Xeon).", "phonopy, phonon dispersion from given force constants (28 atoms): 2 s on 4 vCPUs (AMD EPYC).", "Together these used 5.8 vCPU-hours."]}}